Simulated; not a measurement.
{"series": "Loss of SiMe3 from M(SiMe3)Cl3 as a radical, in the gas", "what_changes": "the central atom, M", "about": "These values are gathered from the members' own records, and the series may have further members that aren't given here. A pair of members is compared in the methods that have both. The methods disagree on it if two put it in opposite orders, each by more than any stated margin, and it's otherwise too close to tell if one is within that margin. Signs are counted likewise. A percentage is null where the mean size is within the margin. Agreement between methods doesn't show that they're right.", "quantities": [{"quantity": "the reaction's enthalpy at 298 K, in kJ/mol", "methods_and_checks": [{"for": ["Ti(SiMe3)Cl3", "Zr(SiMe3)Cl3", "Hf(SiMe3)Cl3", "V(SiMe3)Cl3"], "about": "Single points, in Gaussian bases, on PBE0-D3(BJ) structures, with shared vibrational and spin–orbit terms. CCSD(T) is in a triple-zeta basis, with MP2's correction to quadruple zeta. A member may never have been made. The check that follows covers only the members that are marked as within it. On 30 measured transition metals' bond enthalpies (nearly all to F, Cl or methyl, and none of them to Zr or Hf), ωB97M-V is off by a mean of 18 kJ/mol (4.8%), and passes the marks that were set beforehand."}, {"for": ["Si(SiMe3)Cl3", "Ge(SiMe3)Cl3", "Sn(SiMe3)Cl3"], "about": "Single points, in Gaussian bases, on PBE0-D3(BJ) structures, with shared vibrational and spin–orbit terms. CCSD(T) is in a triple-zeta basis, with MP2's correction to quadruple zeta. A member may never have been made. The check that follows covers only the members that are marked as within it. On 36 measured main-group bond enthalpies (nearly all to H, halogens or alkyls, and none of them to Ga or In), ωB97M-V is off by a mean of 10 kJ/mol (3.1%), and passes the marks that were set beforehand."}], "members": [{"member": "Ti(SiMe3)Cl3", "ωB97M-V": 181.0, "PBE0-D3(BJ)": 175.8, "r²SCAN-D4": 183.6, "ωB97M(2)": 192.4, "CCSD(T)": 198.4}, {"member": "Zr(SiMe3)Cl3", "ωB97M-V": 233.2, "PBE0-D3(BJ)": 227.5, "r²SCAN-D4": 217.4, "ωB97M(2)": 232.4, "CCSD(T)": 235.8}, {"member": "Hf(SiMe3)Cl3", "ωB97M-V": 259.1, "PBE0-D3(BJ)": 249.9, "r²SCAN-D4": 237.9, "ωB97M(2)": 259.4, "CCSD(T)": 257.9}, {"member": "V(SiMe3)Cl3", "note": "The DFT code warned of VCl3 in CCSD(T) (reference not lowest), so that method's value is less sure.", "ωB97M-V": 165.1, "PBE0-D3(BJ)": 156.4, "r²SCAN-D4": 168.9, "ωB97M(2)": 184.1, "CCSD(T)": 181.9}, {"member": "Si(SiMe3)Cl3", "note": "It's within the check.", "ωB97M-V": 354.7, "PBE0-D3(BJ)": 335.6, "r²SCAN-D4": 318.8, "ωB97M(2)": 351.5, "CCSD(T)": 347.8}, {"member": "Ge(SiMe3)Cl3", "note": "It's within the check.", "ωB97M-V": 332.4, "PBE0-D3(BJ)": 319.7, "r²SCAN-D4": 306.2, "ωB97M(2)": 337.4, "CCSD(T)": 336.9}, {"member": "Sn(SiMe3)Cl3", "note": "It's within the check.", "ωB97M-V": 306.4, "PBE0-D3(BJ)": 292.6, "r²SCAN-D4": 277.6, "ωB97M(2)": 309.0, "CCSD(T)": 305.6}], "agreement": {"margin": 4.0, "all methods": {"on_each_member's_sign": {"agree": 7, "disagree": 0}, "on_each_pair's_order": {"agree": 21, "disagree": 0}}, "PBE0-D3(BJ) against ωB97M-V": {"on_each_member's_sign": {"agree": 7, "disagree": 0}, "on_each_pair's_order": {"agree": 21, "disagree": 0}, "mean_difference": -10.6, "mean_absolute_difference_as_percent_of_the_mean_size": 4.1, "mean_absolute_difference_in_changes_between_members_as_percent_of_their_mean_size": 6.6}, "r²SCAN-D4 against ωB97M-V": {"on_each_member's_sign": {"agree": 7, "disagree": 0}, "on_each_pair's_order": {"agree": 21, "disagree": 0}, "mean_difference": -17.4, "mean_absolute_difference_as_percent_of_the_mean_size": 7.3, "mean_absolute_difference_in_changes_between_members_as_percent_of_their_mean_size": 20.4}, "ωB97M(2) against ωB97M-V": {"on_each_member's_sign": {"agree": 7, "disagree": 0}, "on_each_pair's_order": {"agree": 21, "disagree": 0}, "mean_difference": 4.9, "mean_absolute_difference_as_percent_of_the_mean_size": 2.3, "mean_absolute_difference_in_changes_between_members_as_percent_of_their_mean_size": 10.1}, "CCSD(T) against ωB97M-V": {"on_each_member's_sign": {"agree": 7, "disagree": 0}, "on_each_pair's_order": {"agree": 21, "disagree": 0}, "mean_difference": 4.63, "mean_absolute_difference_as_percent_of_the_mean_size": 2.7, "mean_absolute_difference_in_changes_between_members_as_percent_of_their_mean_size": 12.1}}}, {"quantity": "the length of the bond that breaks, in Å", "methods_and_checks": ["Relaxed in PBE0-D3(BJ), in the DFT code. On 33 measured gas-phase bond lengths, PBE0-D3(BJ) is off by a mean of 0.009 Å (0.5%), and passes the marks that were set beforehand."], "members": [{"member": "Ti(SiMe3)Cl3", "PBE0-D3(BJ)": 2.562}, {"member": "Zr(SiMe3)Cl3", "PBE0-D3(BJ)": 2.72}, {"member": "Hf(SiMe3)Cl3", "PBE0-D3(BJ)": 2.705}, {"member": "V(SiMe3)Cl3", "PBE0-D3(BJ)": 2.497}, {"member": "Si(SiMe3)Cl3", "PBE0-D3(BJ)": 2.339}, {"member": "Ge(SiMe3)Cl3", "PBE0-D3(BJ)": 2.392}, {"member": "Sn(SiMe3)Cl3", "PBE0-D3(BJ)": 2.589}]}]}